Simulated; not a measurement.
{"formula": "CaPd2Al4", "space_group": "P4_2/mnm", "property": "orbital make-up of the electronic states", "method": {"name": "r²SCAN, with Löwdin's projections of the states", "program": "our DFT code", "known_error": "In our tests on 61 crystals, our DFT code and VASP agreed within 0.05 eV on a centre and 1 point on a share nine times in ten, but another choice of orbitals often changes a share by 10 to 60% of itself, and typically moves a centre by 0.1 eV, or by 0.3 for an early metal's d and 0.7 for a metal's p."}, "notes": ["Our DFT code projects the states on free atoms' orbitals, made orthogonal by Löwdin's method, and our own script averages over energy, so counts and shares are approximate.", "A shell's centre is the mean energy of the middle 80% of its filled states, over all its element's atoms, and its marks are the means around their 10% and 90% points. Its count includes its share of the bonds, so a formally empty shell has one too.", "Energies are from the Fermi level, and states are counted down to −12 eV, or −17 for Al 3p. A shell may have gaps between its marks, so its centre is a mean and needn't be a level. Weight in a distant band can pull a mark far out, and the centre too.", "Densities of states are of both spins, and are converged to about 5%, except beside narrow peaks and in dips. Those at the Fermi level are averaged over about 0.1 eV, so beside a steep edge they take in its tail.", "The rest of the states lies in shells that aren't named, such as most elements' outer s, or in no orbital, as between the atoms. Most metals' empty p shells aren't projected on, so their neighbours' counts and shares take in part of that weight.", "The empty d shell of Ca is projected on for the shares, and not for the counts.", "The d shell of Ca is wide enough to take in part of the neighbours' states, so its weight at the Fermi level can be too high."], "values": {"filled_shells": {"Pd 4d": {"electrons_per_atom": 9.4, "centre_eV": -4.17, "lower_mark_eV": -5.4, "upper_mark_eV": -2.8}, "Al 3p": {"electrons_per_atom": 2.3, "centre_eV": -3.79, "lower_mark_eV": -7.7, "upper_mark_eV": -0.7}}, "states_at_the_fermi_level_per_eV_per_atom": 0.44, "mean_states_per_eV_per_atom_in_ranges_from_the_fermi_level": {"−1.5 to 0 eV": 0.31, "−0.3 to 0 eV": 0.31, "0 to 0.3 eV": 0.41, "0 to 1.5 eV": 0.42}, "shares_at_the_fermi_level_percent": {"Al 3p": 48, "Ca 3d": 15, "Pd 4d": 11, "the rest": 26}, "states_at_the_fermi_level_per_eV_per_atom_of_its_element": {"Ca 3d": 0.47, "Pd 4d": 0.16, "Al 3p": 0.37}}, "structure": {"cell": {"a": 7.703, "c": 4.157}, "sites": [["Ca", "2a", 0, 0, 0], ["Pd", "4f", 0.2767, 0.2767, 0], ["Al", "8i", 0.1602, 0.5859, 0]], "relaxed_in": "r²SCAN", "starting_structure": "a calculated one from the Alexandria database"}, "ground_state": {"method": "r²SCAN", "program": "our DFT code", "energy_above_hull_meV_per_atom": 68, "magnetic_order": "none"}, "notes_on_the_results": {"notes": ["Within 1.5 eV of the Fermi level the density of states, per eV and atom and averaged over about 0.1 eV, is highest (0.58) at +0.75 eV. Within 1.5 eV of the Fermi level it is lowest (0.25) at +0.45 eV."]}, "run_times": {"this_property": ["Our DFT code, r²SCAN single point with density of states, 2 runs (14 atoms, 225 k-points, 1,296-point k-mesh for the density of states): 16 to 17 s each on 16 vCPUs (AMD EPYC).", "Of these, the runs added for the analysis of the shells (methods run: r²SCAN) used 4.3 vCPU-minutes.", "Of these, the runs added for the analysis of the Fermi level (methods run: r²SCAN) used 4.5 vCPU-minutes.", "A calculation may also rest on runs that weren't added for it."]}}